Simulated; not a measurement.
{"formula": "Y2Cr4Ga3N3", "space_group": "C2/c", "property": "effective masses", "method": {"name": "r²SCAN without spin–orbit coupling or phonons, as the bare bands' conductivity masses, averaged over each edge's carriers at 300 K", "program": "The DFT code and BoltzTraP2 26.3.1", "known_error": "We have no test on magnets, whose masses depend strongly on the functional."}, "notes": ["A carrier's mass is the harmonic mean over directions.", "The distance to the next band is the least at one k-point, among the states within 0.1 eV of the edge.", "The moments are held in their order, which a real crystal may have lost at 300 K. Another order, even of nearly the same energy, can halve or double a heavy mass.", "Coordinates of k are in the reciprocal axes of the conventional cell.", "The remaining notes are on the crystal's structure and ground state.", "r²SCAN can choose the wrong magnetic order, or give one to a crystal that really has none."], "caution": "Some of these results are doubtful; see the notes after them.", "values": {"electron_mass_mₑ": 1.2, "electron_masses_by_direction_mₑ": {"along c": 0.83, "normal to the bc plane": 1.6, "along b": 1.6}, "electron_density_of_states_mass_mₑ": 1.3, "effective_density_of_conduction_states_at_300_K_per_cm3": 3.7e+19, "conduction_bottom_at": "Γ", "distance_to_the_next_conduction_band_of_its_spin_eV": 0.05, "hole_mass_mₑ": 1.7, "hole_masses_by_direction_mₑ": {"along b": 1.1, "at 14° from a": 1.7, "at 14° from the normal to the ab plane": 3.5}, "hole_density_of_states_mass_mₑ": 3.4, "effective_density_of_valence_states_at_300_K_per_cm3": 1.6e+20, "valence_top_at": "zone-boundary point k = (0.5, 0.5, 0)", "distance_to_the_next_valence_band_of_its_spin_eV": 0.06}, "structure": {"cell": {"a": 9.279, "b": 5.312, "c": 13.681, "beta": 103.35}, "sites": [["Y", "8f", 0.0449, 0.0829, 0.8887], ["Cr", "8f", 0.1119, 0.4131, 0.0843], ["Cr", "8f", 0.2236, 0.4169, 0.4157], ["Ga", "4e", 0, 0.4347, 0.25], ["Ga", "8f", 0.2403, 0.1548, 0.2502], ["N", "4c", 0.25, 0.25, 0], ["N", "8f", 0.0881, 0.2644, 0.4999]], "relaxed_in": "r²SCAN", "starting_structure": "a calculated one from the Open Quantum Materials Database"}, "ground_state": {"method": "r²SCAN", "program": "dft", "energy_above_hull_meV_per_atom": 46, "magnetic_order": "antiferromagnetic"}, "notes_on_the_results": {"notes": ["The gap of these bands, 0.42 eV, is well under HSE06's, 0.75, but HSE06 can overstate the gaps of such compounds, so either may be the nearer.", "The real crystal may be a metal, without these band edges.", "The remaining notes are on the crystal's structure and ground state.", "Without a U, the gap in r²SCAN of a compound with moments on an open d shell can be several times too narrow."]}, "run_times": {"this_property": ["r²SCAN single point with band energies, 7 runs (24 atoms, 120 k-points, spin-polarised): from 25 s (bands at 5 k-points) to 4.5 min (bands at 320 k-points) on 16 vCPUs, summing to 17 min.", "BoltzTraP2, band interpolation and Boltzmann transport (24 atoms, 18 bands, 582 irreducible k-points): 38 s on 4 vCPUs (Intel Xeon).", "Together these used 4.5 vCPU-hours."]}}